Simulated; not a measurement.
{"formula": "ZrNi5", "space_group": "F-43m", "property": "relaxed structure and ground state", "method": {"name": "BLYP", "program": "dft", "in_general": "The crystal is relaxed with density functional theory in a plane-wave PAW code, using BLYP, a GGA functional, with spin. DFT starts from a learned potential's guess (PET-MAD or PET-OMat) where that lies near the starting structure, and from the starting structure too where the guess goes far. A few collinear magnetic orders are tried wherever a moment survives, and the relaxation keeps the starting symmetry unless such an order lowers it. All this is at 0 K, for perfectly ordered crystals, without zero-point energy, spin–orbit coupling, a Hubbard U or long-range dispersion forces."}, "values": {"volume_Å3_per_atom": 13.12, "density_g_per_cm3": 8.12, "formation_energy_eV_per_atom": -0.347, "band_gap_eV": 0.0, "magnetic_order": "ferromagnetic", "net_spin_moment_μB_per_formula_unit": 0.62, "largest_atomic_spin_moment_μB": 0.29}, "structure": {"cell": {"a": 6.803}, "sites": [["Zr", "4a", 0, 0, 0], ["Ni", "4c", 0.25, 0.25, 0.25], ["Ni", "16e", 0.624, 0.624, 0.624]], "relaxed_in": "BLYP", "starting_structure": "a calculated one from the Materials Project", "before_relaxation": {"space_group": "F-43m", "cell": {"a": 6.648}, "sites": [["Zr", "4a", 0, 0, 0], ["Ni", "4c", 0.25, 0.25, 0.25], ["Ni", "16e", 0.6235, 0.6235, 0.6235]]}}, "notes_on_the_results": {"notes": ["Relaxed ZrNi₅: space group F-43m, 6 atoms in the primitive cell, 13.12 Å³ per atom, 8.12 g/cm³", "Neighbours: Zr has 16 Ni (12 at 2.82 and 4 at 2.95 Å). Ni1 has 12 Ni at 2.82 Å and 4 Zr at 2.95 Å. Ni2 has 9 Ni (3 at 2.39, 3 at 2.42 and 3 at 2.82 Å) and 3 Zr at 2.82 Å [icosahedron].", "Formation energy: −0.347 eV per atom, from hcp Zr (space group P6_3/mmc) and ferromagnetic fcc Ni (space group Fm-3m).", "Magnetism: ferromagnetic, with a net moment of 0.62 μB per formula unit (μ₀M = 0.092 T). The moments within atomic spheres, whose radii are about 0.4 of each atom's shortest bond and so grow with it, are Ni1 0.29, Ni2 0.10 μB. DFT often gives a metal weak moments that the real one lacks, so these may not be real.", "This is the lowest state found from four collinear starts. On the structure relaxed from parallel spins, rougher runs with fewer k-points give the states these energies in meV per magnetic atom: parallel, 0; no moments, +3.6. With the full k-points, and relaxed only where that promised a gain, the best other state lies 6.9 meV per magnetic atom higher. The atoms that count as magnetic here are 1/5 of the Ni.", "Band gap (BLYP): none, so it is a metal. The density of states at the Fermi level, averaged over about 0.1 eV, is 1.19 per eV per atom. Its spin polarisation is 28%, in favour of the minority spin."]}, "run_times": {"this_calculation": ["BLYP single point, 8 runs: from 4 s (6 atoms, 5×5×5 k-mesh, spin-polarised) to 68 s (12 atoms, 216 k-points, spin-polarised, light settings) on 4 vCPUs, summing to 2.7 min.", "BLYP relaxation, 2 runs (6 atoms, 8×8×8 k-mesh, spin-polarised, 6 steps): 14 to 15 s each on 4 vCPUs (Intel Xeon).", "BLYP single point with band energies (6 atoms, 10×10×10 k-mesh, bands at 108 k-points, spin-polarised): 13 s on 4 vCPUs (AMD EPYC).", "Together these used 14 vCPU-minutes."]}}